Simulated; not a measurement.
{"material": "I4/mmm XeF₂(110) on Pnma YAlO₃(001)", "family": "junctions of semiconductors and insulators", "design": {"substrate": "YAlO3", "film": "XeF2", "fit": 1}, "method": "One abrupt interface between two stoichiometric slabs in vacuum, at 0 K, with the film strained to the substrate. Indices are on the axes of each space group's standard setting. Each crystal was relaxed beforehand in r²SCAN+rVV10 in VASP. The learned potential PET-MAD ranked its faces and endings, and with D3 chose the arrangement, and but for magnetic metals and some other magnets set the film's thinning and inner displacements and each slab's far face, which DFT holds as they are. r²SCAN+rVV10 in our DFT code (PAW, 480 eV, dipole correction) relaxed up to 6 Å on each side of the interface, and the same atoms of each slab alone, for up to three pairs of endings. The values are those of the pair with the highest work of separation less the cost of its two cuts, which is the potential's less what the bare slabs gain in DFT. Band edges are those of the unstrained bulk crystals in HSE06, plus any spin–orbit shift from r²SCAN in VASP, lined up by the atoms' potentials in each slab's middle, and followed to the interface along any field there.", "check_against_measurements": {"summary": "The valence offsets were compared with published measurements on 103 pairs, whatever face was measured, and the conduction offsets on 40, many of them derived from measured gaps. They were 0.91 and 0.93 eV off (root mean square). Half of the valence offsets were within 0.38 eV, but 19 missed by over 1 eV, and the worst by 3.9 eV. Sorted afterwards, those with a face that is said to be made neutral by a partly filled plane, or with a warning of a field, did no better than predicting no change, and those with a gap of over 6 eV were about 1.2 eV off. The work and the dipole are unchecked. About a fifth of the library was added after this comparison: most of its magnets, ordered alloys and semimetals, every crystal of over 24 atoms, and those with Pr, Nd or a noble gas.", "properties": {"valence offset": {"bar": "missed, with a mean error in a change of 0.92 eV, against a bar of 0.35 and 1.76 for predicting no change", "least_change_taken_as_resolved": "0.95 eV"}, "conduction offset": {"bar": "missed, with a mean error in a change of 0.70 eV, against a bar of 0.35 and 1.42 for predicting no change", "least_change_taken_as_resolved": "0.95 eV"}}}, "known_limit": "Our DFT code often warns that a k-mesh, which is shifted off Γ, lacks the crystal's symmetry. For 107 bulk crystals with that warning, the HSE06 gaps were within 0.1 eV of VASP's. Its effect on the slabs is untested.", "warnings": ["Nothing tests how far the two crystals would react in time, or whether this interface could be grown. Other faces, endings or oxygen contents can give very different values."], "caution": "Some of these results are doubtful; see the notes after them.", "substrate": {"formula": "YAlO3", "space_group": "Pnma", "lattice_lengths_A": [5.308, 7.359, 5.168], "face": "(001)", "cells_in_the_ending": 1, "outer_planes_before_relaxing": "O₂, O at 0.6 Å, Y₂Al₂ at 1.1 Å, O at 1.5 Å", "on_the_relaxed_bare_face": "each element's outermost atom lies at a depth of 0.0 Å for O, 0.8 Å for Y and 1.0 Å for Al", "hse06_gap_eV": 7.36, "r2scan_rvv10_gap_without_spin_orbit_coupling_eV": 6.24, "spin_orbit_coupling_included": true, "bare_ionisation_energy_eV": 7.68, "bare_electron_affinity_eV": 0.32}, "film": {"formula": "XeF2", "space_group": "I4/mmm", "lattice_lengths_A": [4.113, 4.113, 7.028], "face": "(110)", "cells_in_the_ending": 1, "outer_planes_before_relaxing": "XeF₂, XeF₂ at 2.9 Å", "on_the_relaxed_bare_face": "each element's outermost atom lies at a depth of 0.0 Å for F and 0.0 Å for Xe", "note": "The lattice lengths are the unstrained crystal's, and the bare levels the strained film's.", "hse06_gap_eV": 3.88, "r2scan_rvv10_gap_without_spin_orbit_coupling_eV": 2.94, "spin_orbit_coupling_included": true, "bare_ionisation_energy_eV": 7.77, "bare_electron_affinity_eV": 3.89}, "fit": "4 cells of XeF₂(110) on 2 of YAlO₃(001), with [3-31] along [110], in 78.1 Å² and 224 atoms; the film is strained by −0.5% and −3.9% in the plane and +1.4% along its normal", "values": {"valence_offset_eV": -0.81, "conduction_offset_eV": -4.28, "work_of_separation_J_per_m2": 0.54, "shortest_distance_across_A": 2.35, "interface_dipole_eV": -0.72, "alignment": "staggered (type II), with the lower conduction edge in XeF₂ and the higher valence edge in YAlO₃"}, "standard_errors": {}, "definitions": {"valence_offset_eV": "The film's valence edge less the substrate's.", "conduction_offset_eV": "The film's conduction edge less the substrate's.", "work_of_separation_J_per_m2": "The energy to part the interface into two relaxed slabs, with the film still strained.", "shortest_distance_across_A": "The shortest distance between an atom of the substrate and one of the film.", "interface_dipole_eV": "How far joining raises the film's levels against the substrate's, from where a common vacuum level puts them."}, "search": ["the learned potential PET-MAD, with D3's dispersion, relaxed 30 placings of 2 pairs of endings, and has a work of separation of 0.88 J/m² for this one", "YAlO₃ ends, before relaxing and in one cell of its face, in O₂, O at 0.6 Å, Y₂Al₂ at 1.1 Å, O at 1.5 Å", "XeF₂ ends, before relaxing and in one cell of its face, in XeF₂, XeF₂ at 2.9 Å"], "other_endings": [], "bonding": "shortest distance across 2.35 Å (F–Y, the film's atom first); contacts within 1.17 times their covalent radii and 0.7 Å of both atoms' shortest: F–Y 5.1 per nm² at 2.35–2.44 Å", "structure": {"cell_A": [[5.308, 7.359, 0.0], [-5.308, 7.359, 0.0], [0.0, 0.0, 51.84]], "symbols": "O O O Y Al Al Y O O O O O O Y Al Al Y O O O O O O Y Al Al Y O O O O O O Y Al Al Y O O O O O O Y Al Al Y O O O O O O Y Al Al Y O O O O O O Y Al Al Y O O O O O O Y Al Al Y O O O O O O Y Al Al Y O O O O O O Y Al Al Y O O O O O O Y Al Al Y O O O O O O Y Al Al Y O O O O O O Y Al Al Y O O O O O O Y Al Al Y O O O Xe F F Xe F F Xe F F Xe F F Xe F F Xe F F Xe F F Xe F F Xe F F Xe F F Xe F F Xe F F Xe F F Xe F F Xe F F Xe F F Xe F F Xe F F Xe F F Xe F F Xe F F Xe F F Xe F F Xe F F Xe F F Xe F F Xe F F Xe F F", "substrate_atoms": 140, "positions_from_the_learned_potential_A": [[1.72, 3.55, 6.59], [-3.59, 7.49, 6.59], [0.02, 5.52, 7.13], [-2.54, 9.2, 7.43], [-5.15, 7.31, 7.56], [0.16, 3.72, 7.56], [2.43, 5.52, 7.4], [-0.21, 9.2, 7.63], [-1.52, 11.31, 8.52], [3.79, 7.08, 8.52], [1.08, 3.96, 9.11], [1.08, 7.08, 9.11], [-2.8, 9.2, 9.64], [-0.29, 12.88, 9.99], [-2.64, 7.36, 10.07], [-2.64, 11.04, 10.07], [0.25, 1.84, 10.13], [2.79, 5.52, 10.5], [-1.1, 10.7, 11.15], [-1.1, 7.7, 11.15], [1.57, 3.35, 11.62], [-3.74, 7.69, 11.62], [0.11, 5.52, 12.23], [-2.38, 9.2, 12.6], [0.0, 0.0, 12.66], [0.0, 3.68, 12.66], [2.38, 5.52, 12.72], [-0.11, 9.2, 13.09], [-1.56, 11.36, 13.73], [3.75, 7.04, 13.73], [1.1, 4.0, 14.18], [1.1, 7.04, 14.18], [-2.77, 9.2, 14.82], [-0.28, 12.88, 15.18], [-2.65, 7.36, 15.24], [2.65, 3.68, 15.24], [0.28, 1.84, 15.31], [2.77, 5.52, 15.67], [-1.1, 10.72, 16.31], [-1.1, 7.68, 16.31], [1.56, 3.36, 16.76], [-3.75, 7.68, 16.76], [0.11, 5.52, 17.4], [-2.38, 9.2, 17.77], [0.0, 0.0, 17.83], [0.0, 3.68, 17.83], [2.38, 5.52, 17.89], [-0.11, 9.2, 18.26], [-1.58, 11.36, 18.82], [3.73, 7.04, 18.83], [1.11, 4.0, 19.33], [1.11, 7.03, 19.33], [-2.77, 9.2, 19.97], [-0.28, 12.88, 20.33], [-2.64, 7.36, 20.41], [-2.65, 11.03, 20.42], [0.32, 1.84, 20.51], [2.76, 5.53, 20.82], [-1.03, 10.84, 21.28], [-1.02, 7.57, 21.27], [1.58, 3.36, 22.01], [-3.73, 7.66, 22.01], [0.18, 5.51, 22.66], [-2.52, 9.18, 23.38], [5.15, 7.39, 22.86], [-0.16, 3.65, 22.84], [2.5, 5.52, 23.07], [-0.16, 9.2, 23.21], [-1.66, 11.21, 23.89], [3.68, 7.18, 23.89], [1.72, 10.91, 6.59], [1.72, 7.49, 6.59], [0.02, 12.88, 7.13], [2.77, 9.2, 7.43], [0.16, 7.31, 7.56], [0.16, 11.08, 7.56], [-2.88, 5.52, 7.4], [-0.21, 1.84, 7.63], [-1.52, 3.95, 8.52], [-1.52, 7.08, 8.52], [1.08, 11.32, 9.11], [-4.23, 7.08, 9.11], [2.51, 9.2, 9.64], [-0.29, 5.52, 9.99], [2.66, 7.36, 10.07], [-2.64, 3.68, 10.07], [0.25, 9.2, 10.13], [-2.52, 5.52, 10.5], [-1.1, 3.34, 11.15], [4.21, 7.7, 11.15], [1.57, 10.71, 11.62], [1.57, 7.69, 11.62], [0.11, 12.88, 12.23], [2.93, 9.2, 12.6], [0.0, 7.36, 12.66], [-0.0, 11.04, 12.66], [-2.93, 5.52, 12.72], [-0.11, 1.84, 13.09], [-1.56, 4.0, 13.73], [-1.56, 7.04, 13.73], [1.1, 11.36, 14.18], [-4.21, 7.04, 14.18], [2.54, 9.2, 14.82], [-0.28, 5.52, 15.18], [2.65, 7.36, 15.24], [2.65, 11.04, 15.24], [0.28, 9.2, 15.31], [-2.54, 5.52, 15.67], [-1.1, 3.36, 16.31], [4.21, 7.68, 16.31], [1.56, 10.72, 16.76], [1.56, 7.68, 16.76], [0.11, 12.88, 17.4], [2.93, 9.2, 17.77], [0.0, 7.36, 17.83], [-0.0, 11.04, 17.83], [-2.93, 5.52, 17.89], [-0.11, 1.84, 18.26], [-1.58, 4.0, 18.83], [-1.58, 7.03, 18.82], [1.11, 11.37, 19.34], [-4.2, 7.04, 19.33], [2.51, 9.2, 19.97], [-0.28, 5.51, 20.33], [2.66, 7.37, 20.43], [2.66, 11.02, 20.42], [0.3, 9.2, 20.53], [-2.54, 5.51, 20.82], [-1.03, 3.43, 21.29], [4.28, 7.59, 21.3], [1.57, 10.73, 22.03], [1.57, 7.67, 22.04], [0.18, 12.88, 22.7], [2.8, 9.2, 23.41], [-0.16, 7.38, 22.84], [-0.18, 11.01, 22.85], [-2.81, 5.51, 23.06], [-0.07, 1.84, 23.3], [-1.62, 3.86, 23.89], [-1.63, 7.17, 23.86], [0.04, 9.57, 45.2], [1.99, 9.03, 45.25], [-0.59, 0.93, 45.2], [3.36, 8.65, 42.17], [0.01, 0.75, 42.18], [1.41, 9.2, 42.19], [0.04, 9.57, 39.17], [1.99, 9.0, 39.17], [-0.58, 0.94, 39.16], [3.36, 8.65, 36.22], [0.0, 0.73, 36.22], [1.41, 9.22, 36.22], [0.04, 9.57, 33.27], [1.99, 9.0, 33.27], [-0.58, 0.94, 33.27], [3.32, 8.68, 30.3], [-0.04, 0.78, 30.13], [1.37, 9.24, 30.33], [-1.97, 5.47, 26.54], [1.89, 9.13, 25.4], [-1.4, 2.54, 27.5], [2.69, 5.89, 45.2], [-0.67, 12.71, 45.25], [-3.24, 4.6, 45.2], [0.71, 12.33, 42.17], [-2.65, 4.43, 42.18], [-1.25, 12.88, 42.19], [2.7, 5.89, 39.17], [-0.66, 12.68, 39.17], [-3.24, 4.62, 39.16], [0.71, 12.33, 36.22], [-2.65, 4.4, 36.22], [-1.25, 12.9, 36.22], [2.7, 5.89, 33.27], [-0.66, 12.68, 33.27], [-3.24, 4.62, 33.27], [0.66, 12.34, 30.07], [-2.73, 4.47, 29.6], [-1.26, 12.85, 30.44], [0.27, 2.05, 26.55], [4.26, 6.69, 27.94], [-3.67, 5.65, 25.29], [-1.29, 4.05, 45.2], [0.66, 3.52, 45.25], [-1.91, 10.12, 45.2], [2.03, 3.13, 42.17], [-1.32, 9.94, 42.18], [0.08, 3.68, 42.19], [-1.29, 4.05, 39.17], [0.67, 3.49, 39.17], [-1.91, 10.14, 39.16], [2.03, 3.13, 36.22], [-1.32, 9.92, 36.22], [0.08, 3.7, 36.22], [-1.29, 4.05, 33.27], [0.67, 3.49, 33.27], [-1.91, 10.14, 33.27], [2.02, 3.14, 30.25], [-1.33, 9.95, 30.26], [0.07, 3.69, 30.18], [2.82, 6.12, 26.68], [-0.28, 5.22, 27.59], [-1.93, 10.4, 27.39], [-3.95, 7.73, 45.2], [-1.99, 7.19, 45.25], [0.74, 6.44, 45.2], [-0.62, 6.81, 42.17], [1.34, 6.27, 42.18], [-2.57, 7.36, 42.19], [-3.94, 7.73, 39.17], [-1.99, 7.16, 39.17], [0.74, 6.46, 39.16], [-0.62, 6.81, 36.22], [1.33, 6.24, 36.22], [-2.57, 7.38, 36.22], [-3.94, 7.73, 33.27], [-1.99, 7.16, 33.27], [0.74, 6.46, 33.27], [-0.64, 6.84, 30.22], [1.31, 6.31, 29.99], [-2.6, 7.35, 30.31], [-0.09, 9.76, 26.54], [-3.29, 8.82, 25.49], [1.41, 5.58, 25.19]], "relaxed_positions_A": [[1.72, 3.55, 6.59], [-3.59, 7.49, 6.59], [0.02, 5.52, 7.13], [-2.54, 9.2, 7.43], [-5.15, 7.31, 7.56], [0.16, 3.72, 7.56], [2.43, 5.52, 7.4], [-0.21, 9.2, 7.63], [-1.52, 11.31, 8.52], [3.79, 7.08, 8.52], [1.08, 3.96, 9.11], [1.08, 7.08, 9.11], [-2.8, 9.2, 9.64], [-0.29, 12.88, 9.99], [-2.64, 7.36, 10.07], [-2.64, 11.04, 10.07], [0.25, 1.84, 10.13], [2.79, 5.52, 10.5], [-1.1, 10.7, 11.15], [-1.1, 7.7, 11.15], [1.57, 3.35, 11.62], [-3.74, 7.69, 11.62], [0.11, 5.52, 12.23], [-2.38, 9.2, 12.6], [0.0, 0.0, 12.66], [0.0, 3.68, 12.66], [2.38, 5.52, 12.72], [-0.11, 9.2, 13.09], [-1.56, 11.36, 13.73], [3.75, 7.04, 13.73], [1.1, 4.0, 14.18], [1.1, 7.04, 14.18], [-2.77, 9.2, 14.82], [-0.28, 12.88, 15.18], [-2.65, 7.36, 15.24], [2.65, 3.68, 15.24], [0.28, 1.84, 15.31], [2.77, 5.52, 15.67], [-1.1, 10.72, 16.31], [-1.1, 7.68, 16.31], [1.56, 3.36, 16.76], [-3.75, 7.68, 16.76], [0.11, 5.52, 17.4], [-2.38, 9.2, 17.77], [0.0, 0.0, 17.83], [0.0, 3.68, 17.83], [2.38, 5.52, 17.89], [-0.11, 9.2, 18.26], [-1.57, 11.36, 18.88], [3.74, 7.03, 18.87], [1.1, 4.0, 19.36], [1.1, 7.04, 19.36], [-2.79, 9.2, 20.0], [-0.28, 12.88, 20.34], [-2.66, 7.37, 20.42], [-2.66, 11.03, 20.43], [0.29, 1.84, 20.48], [2.77, 5.51, 20.84], [-1.08, 10.76, 21.38], [-1.07, 7.65, 21.38], [1.55, 3.37, 22.03], [-3.76, 7.65, 22.04], [0.2, 5.51, 22.74], [-2.42, 9.18, 23.2], [5.14, 7.4, 22.89], [-0.17, 3.64, 22.88], [2.53, 5.49, 23.06], [-0.01, 9.2, 23.38], [-1.63, 11.19, 23.95], [3.65, 7.19, 23.91], [1.72, 10.91, 6.59], [1.72, 7.49, 6.59], [0.02, 12.88, 7.13], [2.77, 9.2, 7.43], [0.16, 7.31, 7.56], [0.16, 11.08, 7.56], [-2.88, 5.52, 7.4], [-0.21, 1.84, 7.63], [-1.52, 3.95, 8.52], [-1.52, 7.08, 8.52], [1.08, 11.32, 9.11], [-4.23, 7.08, 9.11], [2.51, 9.2, 9.64], [-0.29, 5.52, 9.99], [2.66, 7.36, 10.07], [-2.64, 3.68, 10.07], [0.25, 9.2, 10.13], [-2.52, 5.52, 10.5], [-1.1, 3.34, 11.15], [4.21, 7.7, 11.15], [1.57, 10.71, 11.62], [1.57, 7.69, 11.62], [0.11, 12.88, 12.23], [2.93, 9.2, 12.6], [0.0, 7.36, 12.66], [0.0, 11.04, 12.66], [-2.93, 5.52, 12.72], [-0.11, 1.84, 13.09], [-1.56, 4.0, 13.73], [-1.56, 7.04, 13.73], [1.1, 11.36, 14.18], [-4.21, 7.04, 14.18], [2.54, 9.2, 14.82], [-0.28, 5.52, 15.18], [2.65, 7.36, 15.24], [2.65, 11.04, 15.24], [0.28, 9.2, 15.31], [-2.54, 5.52, 15.67], [-1.1, 3.36, 16.31], [4.21, 7.68, 16.31], [1.56, 10.72, 16.76], [1.56, 7.68, 16.76], [0.11, 12.88, 17.4], [2.93, 9.2, 17.77], [0.0, 7.36, 17.83], [0.0, 11.04, 17.83], [-2.93, 5.52, 17.89], [-0.11, 1.84, 18.26], [-1.57, 4.01, 18.87], [-1.57, 7.04, 18.88], [1.1, 11.35, 19.36], [-4.21, 7.04, 19.36], [2.53, 9.2, 20.0], [-0.27, 5.52, 20.34], [2.65, 7.36, 20.43], [2.65, 11.03, 20.43], [0.3, 9.2, 20.47], [-2.53, 5.53, 20.84], [-1.06, 3.43, 21.34], [4.26, 7.6, 21.34], [1.56, 10.75, 22.02], [1.56, 7.65, 22.02], [0.19, 12.88, 22.77], [2.79, 9.19, 23.3], [-0.12, 7.38, 22.89], [-0.14, 11.01, 22.89], [-2.79, 5.54, 23.06], [-0.1, 1.84, 23.34], [-1.66, 3.84, 23.93], [-1.6, 7.18, 23.92], [-0.01, 9.61, 45.17], [1.94, 9.07, 45.21], [-0.64, 0.96, 45.17], [3.31, 8.68, 42.13], [-0.04, 0.78, 42.14], [1.36, 9.24, 42.15], [-0.01, 9.61, 39.13], [1.94, 9.04, 39.13], [-0.63, 0.98, 39.13], [3.31, 8.69, 36.19], [-0.05, 0.76, 36.18], [1.36, 9.26, 36.18], [-0.01, 9.61, 33.24], [1.94, 9.04, 33.24], [-0.63, 0.98, 33.23], [3.3, 8.68, 30.29], [-0.07, 0.8, 30.28], [1.36, 9.23, 30.27], [-1.75, 5.51, 26.52], [1.89, 9.04, 25.48], [-1.29, 2.48, 27.49], [2.64, 5.93, 45.17], [-0.72, 12.75, 45.21], [-3.29, 4.64, 45.17], [0.66, 12.36, 42.13], [-2.7, 4.46, 42.14], [-1.3, 12.92, 42.15], [2.65, 5.93, 39.13], [-0.71, 12.72, 39.13], [-3.29, 4.66, 39.13], [0.66, 12.37, 36.19], [-2.7, 4.44, 36.18], [-1.3, 12.93, 36.18], [2.65, 5.93, 33.24], [-0.71, 12.72, 33.24], [-3.29, 4.66, 33.23], [0.65, 12.35, 30.14], [-2.73, 4.49, 29.83], [-1.27, 12.85, 30.44], [0.33, 2.05, 26.43], [4.44, 6.64, 27.97], [-3.5, 5.61, 25.4], [-1.34, 4.09, 45.17], [0.61, 3.55, 45.21], [-1.96, 10.16, 45.17], [1.98, 3.17, 42.13], [-1.37, 9.98, 42.14], [0.03, 3.72, 42.15], [-1.34, 4.09, 39.13], [0.62, 3.52, 39.13], [-1.96, 10.18, 39.13], [1.98, 3.17, 36.19], [-1.37, 9.96, 36.18], [0.03, 3.74, 36.18], [-1.34, 4.09, 33.24], [0.62, 3.52, 33.24], [-1.96, 10.18, 33.23], [1.99, 3.17, 30.24], [-1.39, 9.98, 30.28], [0.05, 3.7, 30.22], [3.02, 6.13, 26.68], [-0.11, 5.32, 27.65], [-1.49, 10.35, 27.38], [-4.0, 7.77, 45.17], [-2.04, 7.23, 45.21], [0.69, 6.48, 45.17], [-0.67, 6.84, 42.13], [1.29, 6.3, 42.14], [-2.62, 7.4, 42.15], [-3.99, 7.77, 39.13], [-2.04, 7.2, 39.13], [0.69, 6.5, 39.13], [-0.67, 6.85, 36.19], [1.28, 6.28, 36.18], [-2.62, 7.42, 36.18], [-3.99, 7.77, 33.24], [-2.04, 7.2, 33.24], [0.69, 6.5, 33.23], [-0.68, 6.87, 30.27], [1.25, 6.33, 30.18], [-2.62, 7.4, 30.32], [0.11, 9.71, 26.38], [-3.26, 8.92, 25.39], [1.55, 5.66, 25.28]], "largest_force_eV_per_A": 0.029}, "notes_on_the_results": {"warnings": ["The joined cell has rearranged, moving an atom of F in XeF₂ by 2.9 Å, and another search could end elsewhere.", "XeF₂ relaxed to a volume 9% under that of the measured structure from which it started."]}, "run_times": ["structure search with the learned potential PET-MAD and D3 (224 atoms): 839 s on 16 vCPUs (AMD EPYC).", "r²SCAN+rVV10 potentials and edges of a bulk crystal in our DFT code, 2 runs (3 to 20 atoms): 5 to 11 s each on 16 vCPUs (AMD EPYC).", "HSE06 band edges of a bulk crystal in our DFT code, 2 runs (3 to 20 atoms): 7 to 8 s each on 16 vCPUs (AMD EPYC).", "r²SCAN+rVV10 relaxation of a slab in our DFT code, 3 runs (84 to 224 atoms): 120 to 803 s each on 16 vCPUs (Intel Xeon).", "r²SCAN+rVV10 single point of a slab in our DFT code (224 atoms): 265 s on 60 vCPUs (Intel Xeon).", "r²SCAN+rVV10 single point of a slab in our DFT code, 2 runs (84 to 140 atoms): 125 to 179 s each on 16 vCPUs (Intel Xeon)."]}